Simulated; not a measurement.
{"formula": "C8H12N6NiO6", "space_group": "P2_1/c", "property": "band gap and magnetic moments under pressure", "method": {"name": "r²SCAN+rVV10, from cells of slightly less and more volume with the shape and atoms relaxed, at 0 K", "program": "dft", "known_error": "In our tests of r²SCAN on nine mostly stiff crystals without moments, the gap's dE/d ln V was on average 1.0 eV from the measured one and its dE/dP 7 meV per GPa, though a soft crystal's error per GPa can be many times that, and those tests say nothing of a magnet's slopes."}, "notes": ["The remaining notes are on the crystal's structure and ground state.", "Without a U, the gap in r²SCAN+rVV10 of a compound with moments on an open d shell can be several times too narrow.", "r²SCAN+rVV10 can choose the wrong magnetic order, or give one to a crystal that really has none."], "caution": "The crystal's structure or ground state is in some doubt; see the notes after the results.", "structure": {"cell": {"a": 7.614, "b": 12.512, "c": 7.662, "beta": 118.91}, "sites": [["Ni", "2a", 0, 0, 0], ["C", "4e", 0.0181, 0.2432, 0.0893], ["C", "4e", 0.2617, 0.1903, 0.0521], ["C", "4e", 0.4101, 0.6004, 0.7207], ["C", "4e", 0.4212, 0.1332, 0.5739], ["O", "4e", 0.0968, 0.5219, 0.2917], ["O", "4e", 0.2697, 0.5515, 0.7293], ["O", "4e", 0.4225, 0.6229, 0.5679], ["N", "4e", 0.1001, 0.1544, 0.0566], ["N", "4e", 0.1199, 0.1688, 0.6038], ["N", "4e", 0.2742, 0.2041, 0.5789], ["H", "4e", 0.1163, 0.7425, 0.3967], ["H", "4e", 0.1076, 0.0404, 0.7197], ["H", "4e", 0.2304, 0.5544, 0.3702], ["H", "4e", 0.3662, 0.1451, 0.0234], ["H", "4e", 0.3447, 0.0621, 0.4873], ["H", "4e", 0.4873, 0.1747, 0.4945]], "relaxed_in": "r²SCAN+rVV10", "starting_structure": "a measured one from the Crystallography Open Database"}, "values": {"gap_slope_with_pressure_meV_per_GPa": null, "gap_slope_with_log_volume_eV": null, "least_direct_gap_slope_with_log_volume_eV": null, "log_moment_slope_with_log_volume": null, "hydrostatic_bulk_modulus_GPa": null}, "ground_state": {"method": "r²SCAN+rVV10", "program": "dft", "energy_above_hull_meV_per_atom": 175, "band_gap_eV": 3.42, "magnetic_order": "antiferromagnetic", "kind_of_order_is_decided_in_this_method": false}, "notes_on_the_results": {"notes": ["Under pressure the cell's shape doesn't follow smoothly, so the numbers that follow may be far off, and don't count as results. With 2% less and more volume (steps of 0.02 in ln V), and the shape and atoms relaxed, in the same magnetic order, the pressure changes by +0.38 and −0.35 GPa, which is a bulk modulus of 18.3 GPa. Each 1% of volume changes a by 0.10%, b by 0.22% and c by 0.99%, and the angles too. The r²SCAN+rVV10 gap changes by −2 meV when squeezed and by 0 meV when stretched, so dE/d ln V is 0.06 eV and dE/dP is −3.0 meV per GPa. The least direct gap changes by −9 meV when squeezed and by +6 meV when stretched, so its dE/d ln V is 0.37 eV and its dE/dP is −20.3 meV per GPa. The integral of the spin density's size, which is 0.07 μB per atom, changes by +0.04% when squeezed and by −0.04% when stretched, so d ln m/d ln V is −0.02.", "The remaining notes are on the crystal's structure and ground state.", "The magnetic order is undecided, since the lowest states are too close to rank with confidence. The spins lie 7.3 Å or more apart and hardly couple, so they would be paramagnetic at all but the lowest temperatures.", "The gap depends on the order: in r²SCAN+rVV10 and on the same k-points, another state, with a net moment of 2.0 μB per formula unit, has a gap that is 0.07 eV narrower."]}, "run_times": {"this_property": ["r²SCAN+rVV10 relaxation in a fixed cell, 9 runs (66 atoms, 60 k-points, spin-polarised): from 67 s (1 step) to 7.8 min (7 steps) on 16 vCPUs, summing to 32 min.", "r²SCAN+rVV10 single point with band energies, 3 runs (66 atoms, 60 k-points, bands at 21 k-points, spin-polarised): 45 to 87 s each on 16 vCPUs (AMD EPYC), summing to 3.0 min.", "Together these used 9.4 vCPU-hours."]}}